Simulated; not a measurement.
{"formula": "Ba2LaSbO6", "space_group": "C2/m", "property": "Bader charges", "method": {"name": "r²SCAN, with Bader's analysis of the density", "program": "our DFT code", "known_error": "In our tests on over 100 crystals, our DFT code's and VASP's mean charges of an element differed by 0.01 e in the median, and by about 0.3 e at most, in perchlorates, where our DFT code's match a calculation with all the electrons."}, "notes": ["A Bader charge is not an oxidation state: in a salt it's usually smaller, and in an alloy it also counts how the atoms share the space.", "Our own script averages the atoms' charges, and gives any maximum of the density on a bond between two like atoms of a non-metal or metalloid to those atoms.", "The values leave out spin–orbit coupling.", "The remaining notes are on the crystal's structure and ground state.", "The gap in r²SCAN is typically 20 to 30% too narrow, by our tests."], "structure": {"cell": {"a": 10.554, "b": 6.095, "c": 6.152, "beta": 125.24}, "sites": [["Ba", "4i", 0.2481, 0, 0.7441], ["La", "2a", 0, 0, 0], ["Sb", "2d", 0, 0.5, 0.5], ["O", "4i", 0.2721, 0, 0.2139], ["O", "8j", 0.0312, 0.2689, 0.3045]], "relaxed_in": "r²SCAN", "starting_structure": "a calculated one from the Materials Project"}, "values": {"mean_charges_e": {"Ba": 1.59, "La": 2.1, "Sb": 3.02, "O": -1.38}, "mean_basin_volumes_Å3": {"Ba": 23.8, "La": 17.5, "Sb": 8.9, "O": 14.6}}, "ground_state": {"method": "r²SCAN", "program": "our DFT code", "energy_above_hull_meV_per_atom": 0, "magnetic_order": "none"}, "notes_on_the_results": {"notes": ["The remaining notes are on the crystal's structure and ground state.", "The crystal's relaxation began in space group P2_1/c with 20 atoms in the primitive cell, and ended within 0.03 Å of the higher symmetry of space group C2/m."]}, "run_times": {"this_property": ["Our DFT code, r²SCAN single point with Bader charges (10 atoms, 6×6×6 k-mesh): 21 s on 4 vCPUs (AMD EPYC)."]}}